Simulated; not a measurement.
{"material": "amorphous Ge₁₇Se₅₅Te₂₈", "nominal_atomic_percent": {"Ge": 17.0, "Se": 55.0, "Te": 28.0}, "how_its_cells_were_made": "A learned potential (a NEP) cooled 6 melts of about 100 atoms (starting temperature 1200 K) at 0.7 K/ps, under 0.3 GPa, and another, PET-MAD, annealed them. VASP, in r²SCAN+rVV10 without spin, then relaxed each glass's atoms and volume at 0 K. The melts were cooled under a load, which was chosen to bring six trial glasses near their measured densities. So fast a quench leaves more disorder than a real glass has, and the composition may really crystallise or unmix.", "cell": "Number 6 of 6. One cell's values scatter about the glass's.", "atoms_in_the_cell": {"Ge": 17, "Se": 55, "Te": 28}, "structure": {"method": "A learned potential's quench, last relaxed in r²SCAN+rVV10 by our DFT code.", "cubic_cell_side_angstrom": 14.848, "positions_angstrom": {"Ge": [[6.09, 11.81, 7.41], [13.65, 1.58, 5.31], [0.4, 13.29, 5.45], [3.37, 6.19, 11.03], [14.27, 8.98, 11.39], [5.21, 8.46, 13.06], [9.54, 4.03, 8.83], [9.05, 12.23, 1.41], [10.75, 2.52, 5.82], [12.79, 11.64, 10.63], [3.95, 2.7, 0.07], [3.44, 14.73, 14.13], [11.49, 4.15, 12.5], [7.74, 9.57, 0.38], [8.93, 1.94, 12.5], [2.97, 8.18, 5.28], [3.55, 11.81, 4.84]], "Se": [[0.12, 1.85, 3.37], [8.45, 10.21, 2.57], [9.88, 5.68, 7.15], [9.51, 1.9, 7.75], [11.39, 12.45, 1.39], [9.25, 0.18, 14.08], [3.5, 9.85, 12.18], [4.56, 4.19, 5.94], [6.83, 10.31, 9.02], [13.96, 12.97, 3.49], [5.68, 12.47, 4.01], [7.66, 4.48, 10.19], [14.11, 3.1, 14.82], [5.21, 8.14, 6.13], [2.44, 4.02, 1.3], [3.59, 0.82, 1.49], [3.98, 12.93, 10.42], [12.63, 6.15, 12.98], [12.08, 12.95, 12.53], [2.38, 13.78, 4.22], [3.71, 11.69, 7.22], [0.61, 11.45, 6.85], [6.23, 3.34, 14.63], [10.66, 1.33, 10.91], [2.88, 6.19, 4.02], [0.26, 11.11, 10.69], [4.74, 6.09, 12.98], [9.36, 4.03, 13.53], [1.17, 5.85, 11.87], [5.55, 13.67, 14.05], [9.26, 3.63, 4.38], [5.42, 9.01, 0.53], [9.63, 7.01, 2.53], [12.77, 2.18, 13.1], [2.62, 9.94, 3.71], [0.27, 8.34, 13.55], [14.8, 0.3, 6.89], [7.96, 14.09, 2.47], [12.82, 3.6, 6.27], [6.99, 11.05, 5.34], [11.6, 4.44, 10.08], [8.3, 11.57, 14.08], [6.28, 2.67, 6.29], [3.86, 8.07, 9.76], [12.01, 12.61, 8.68], [1.44, 7.98, 7.11], [11.56, 0.55, 4.74], [8.64, 7.72, 14.03], [6.93, 14.02, 7.95], [3.17, 1.86, 12.84], [1.65, 13.19, 13.74], [5.83, 5.98, 2.47], [11.93, 9.47, 11.2], [2.23, 6.27, 0.51], [3.96, 4.11, 9.94]], "Te": [[14.42, 6.68, 6.01], [10.08, 9.42, 7.05], [10.89, 7.41, 8.83], [9.33, 11.36, 8.9], [12.82, 1.95, 1.93], [9.22, 1.28, 1.6], [14.76, 2.61, 10.0], [7.58, 8.76, 11.96], [2.81, 11.08, 14.49], [14.65, 6.82, 9.96], [13.09, 8.67, 4.57], [12.96, 10.54, 6.73], [14.39, 10.25, 0.19], [6.11, 13.74, 11.56], [10.0, 13.76, 11.38], [6.83, 2.14, 10.91], [0.55, 0.1, 10.95], [4.92, 6.2, 7.76], [6.83, 3.6, 2.21], [11.75, 11.73, 3.94], [11.84, 9.11, 0.73], [4.97, 0.48, 6.92], [7.6, 6.91, 4.02], [0.79, 6.68, 2.61], [2.98, 0.24, 9.4], [2.02, 3.34, 8.4], [12.72, 6.48, 0.71], [10.92, 4.67, 2.62]]}}, "density": {"method": "The volume that VASP's r²SCAN+rVV10 gave after the learned potential's quench.", "known_error": "It was about 4% under the measured density in 32 chalcogenide glasses and films.", "g_per_cm3": 4.64}, "thermal_conductivity": {"method": "Calculated by the harmonic theory of Allen and Feldman, in r²SCAN+rVV10 without spin, by our plane-wave PAW DFT code. That relaxed the cell's atoms again at its volume, to 0.003 eV/Å, and found its force constants by perturbation theory, at 300 eV and Γ. They were interpolated to 4×4×4 wavevectors. The long-ranged forces of the Born charges are left out in this cell, where the filled and empty levels at that k-point, which may be a defect's, lie within 0.5 eV, and the levels there are smeared by 0.05 eV. A mode's diffusivity sums its couplings to the others by the heat flux, and we gave that sum's delta function a Gaussian's standard deviation of 0.33 meV, which is four spacings of the lower half of the modes. The modes have Bose–Einstein statistics, and the structure is frozen at every temperature. Anharmonicity, the long free paths of sound waves, any electrons' heat and a film's interfaces are left out.", "known_error": "It usually reads low, and it failed its check on changes. For about 35 chalcogenide glasses and films at room temperature, it gave a median of about 0.75 of the measured value, and 0.6 to 1.15 for eight in ten. Most bulk selenides read about 0.7, as did Ge₂Sb₂Te₅, the best-measured film, while one laboratory's films and two Te-rich glasses mostly read high. It followed the changes among bulk Ge–Ga–Se glasses, but among like tellurides it did worse than assuming none. Other temperatures are unchecked, and many such glasses soften or crystallise below 600 K.", "at_300_k_w_per_m_k": 0.128, "along_x_y_and_z_at_300_k_w_per_m_k": [0.129, 0.141, 0.114], "by_temperature_w_per_m_k": {"100 K": 0.121, "150 K": 0.125, "200 K": 0.127, "250 K": 0.128, "300 K": 0.128, "400 K": 0.129, "500 K": 0.129, "600 K": 0.129}}, "run_times": ["r²SCAN+rVV10 relaxation, perturbation theory and Allen–Feldman sums in our DFT code (100 atoms): 2,998 s on 16 vCPUs (AMD EPYC)."]}